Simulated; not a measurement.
{"formula": "VCoSi", "space_group": "F-43m", "property": "lattice thermal conductivity", "of": {"temperature_K": 600}, "method": {"name": "the phonons' Boltzmann equation with three-phonon, four-phonon and isotope scattering, and wave-like tunnelling between branches, on forces from r²SCAN", "program": "The DFT code, phono3py 4.13 and FourPhonon 1.3, with our own scripts for the force constants", "known_error": "In our test of r²SCAN near 300 K on 44 crystals that are bonded in three dimensions, it lay typically 13% above single crystals' measured values and 50% above polycrystals', and one in ten was off by a factor of 2."}, "notes": ["The conductivity is a mean over directions, for the perfect lattice as it is at 0 K, whether or not that survives to this temperature.", "The force constants were fitted to the forces in 78 randomly displaced supercells, with Born charges found by perturbation theory with r²SCAN.", "The strongest bonds set the cubic forces' share, which says little of a loosely held atom.", "The carriers' medians are weighted by the heat that each mode carries, and that of the free path needn't be the product of the other two. These medians follow whichever modes still carry the heat, so more scattering can raise them.", "Branches are counted from the lowest at each wavevector.", "The phonons' mesh has 4,913 wavevectors, and a listed mode's share of the heat is that of all its equivalent wavevectors together. The modes nearest Γ also stand for the longer waves that the mesh misses, so their shares, and those of the lowest frequencies, depend on the mesh.", "The grains' walls are taken to scatter every phonon.", "The crystal is taken as perfectly ordered, and any mixing of its elements on one kind of site, as in a solid solution, would usually lower the conductivity, and greatly if their masses differ widely.", "Wavevectors q are in the reciprocal axes of the conventional cell.", "The remaining notes are on the crystal's structure and ground state.", "r²SCAN puts the magnetic metals Cr, Fe and Co too low in energy beside many of their compounds, so one that has been made can seem unstable, most of all where that element is among its competing phases.", "In an intermetallic compound, boride, carbide or silicide of a transition metal, the gap in r²SCAN can be too wide as well as too narrow."], "structure": {"cell": {"a": 5.381}, "sites": [["V", "4a", 0, 0, 0], ["Co", "4c", 0.25, 0.25, 0.25], ["Si", "4b", 0.5, 0.5, 0.5]], "relaxed_in": "r²SCAN", "starting_structure": "a calculated one from the Open Quantum Materials Database"}, "values": {"conductivity_W_per_m_K": 27, "isotopically_pure_conductivity_W_per_m_K": 28, "conductivity_in_100_nm_grains_W_per_m_K": 19, "frequency_below_which_heat_is_carried_in_100_nm_grains_cm-1": {"50%": 183, "90%": 294}, "percent_of_heat_by_the_lowest_three_branches_in_100_nm_grains": 80, "lattice_thermal_diffusivity_mm2_per_s": 9.0, "isochoric_heat_capacity_MJ_per_m3_K": 3.05, "heat_carriers": {"median_free_path_nm": 28, "median_speed_km_per_s": 4.0, "median_lifetime_ps": 6.9, "percent_of_heat_capacity_that_carries_half_the_heat": 4.4}, "frequency_below_which_heat_is_carried_cm-1": {"50%": 161, "90%": 282}, "percent_of_heat_by_frequency_cm-1": {"0 to 50": 10, "50 to 100": 17, "100 to 150": 17, "150 to 200": 23, "200 to 250": 14, "250 to 300": 12, "300 to 350": 5, "over 350": 1}, "percent_of_heat_by_branch": {"1": 23, "2": 23, "3": 39, "4": 4, "5": 3, "6": 6, "7 to 9": 1}, "modes_that_carry_the_most_heat": [{"branch": 3, "at": "q = (1/17, 1/17, 1/17)", "equivalent_wavevectors": 8, "frequency_cm-1": 50, "speed_km_per_s": 7.8, "lifetime_ps": 55, "percent_of_heat": 3.9}, {"branch": 3, "at": "q = (2/17, 0, 0)", "equivalent_wavevectors": 6, "frequency_cm-1": 56, "speed_km_per_s": 7.6, "lifetime_ps": 62, "percent_of_heat": 2.9}, {"branch": 3, "at": "q = (5/17, 3/17, 1/17)", "equivalent_wavevectors": 48, "frequency_cm-1": 161, "speed_km_per_s": 6.6, "lifetime_ps": 9.1, "percent_of_heat": 1.7}, {"branch": 3, "at": "q = (3/17, 1/17, 1/17)", "equivalent_wavevectors": 24, "frequency_cm-1": 93, "speed_km_per_s": 7.5, "lifetime_ps": 12, "percent_of_heat": 1.6}, {"branch": 1, "at": "q = (1/17, 1/17, 1/17)", "equivalent_wavevectors": 8, "frequency_cm-1": 28, "speed_km_per_s": 4.4, "lifetime_ps": 70, "percent_of_heat": 1.5}, {"branch": 2, "at": "q = (1/17, 1/17, 1/17)", "equivalent_wavevectors": 8, "frequency_cm-1": 28, "speed_km_per_s": 4.4, "lifetime_ps": 70, "percent_of_heat": 1.5}, {"branch": 3, "at": "q = (2/17, 2/17, 0)", "equivalent_wavevectors": 12, "frequency_cm-1": 80, "speed_km_per_s": 7.6, "lifetime_ps": 18, "percent_of_heat": 1.4}, {"branch": 2, "at": "q = (3/17, 1/17, 1/17)", "equivalent_wavevectors": 24, "frequency_cm-1": 54, "speed_km_per_s": 4.4, "lifetime_ps": 27, "percent_of_heat": 1.3}], "heat_capacity_weighted_anharmonic_linewidth_percent_of_frequency": 0.57, "cubic_forces_at_classical_thermal_displacements_percent_of_harmonic": 16, "four_phonon_percent_of_heat_carrying_phonons_scattering": 9, "tunnelling_percent_of_conductivity": 0}, "ground_state": {"method": "r²SCAN", "program": "dft", "energy_above_hull_meV_per_atom": 10, "magnetic_order": "none"}, "notes_on_the_results": {"notes": ["The conductivity would be 13% higher without four-phonon scattering, and 2% lower in the relaxation-time approximation.", "Our own correction for the longest sound waves, which phono3py's mesh samples poorly, gives 6% of the conductivity.", "By the fitted force constants, the lowest optical mode at Γ is 307 cm⁻¹, with 61% of its kinetic energy on V and 35% on Co; and the lowest mode of the waves that double the cell, at L, is 187 cm⁻¹, moving the atoms mostly across the wavevector, with 63% of its kinetic energy on Co, 26% on V and 11% on Si. A mode can be low because its atoms are heavy, so these shares needn't show which atom is held most loosely.", "A separate calculation of its harmonic spectrum, by frozen waves, found no imaginary mode at its own wavevectors.", "The remaining notes are on the crystal's structure and ground state.", "The crystal lies 10 meV per atom above another structure of this formula, a measured one (COD 8102916) in space group Pnma."]}, "run_times": {"this_property": ["Drawing of randomly displaced supercells: 1 s on 4 vCPUs (Intel Xeon).", "r²SCAN single point, 76 runs: from 19 s (18 atoms, 30 k-points) to 52 s (27 atoms, 25 k-points) on 4 vCPUs (Intel Xeon), summing to 45 min.", "r²SCAN single point, 6 runs (30 atoms): from 7 s (30 k-points) to 26 s (40 k-points) on 16 vCPUs, summing to 98 s.", "r²SCAN DFPT permittivity and Born charges with their ground state (3 atoms, 8×8×8 k-mesh, further k-points of its own for the field's response): 11 s on 4 vCPUs (Intel Xeon).", "phono3py and FourPhonon, phonon Boltzmann transport with three-phonon scattering and randomly sampled four-phonon processes, after a fit of force constants to given forces (3 atoms, 4,913 three-phonon q-points): 1.9 min on 16 vCPUs (AMD EPYC).", "Together these used 3.9 vCPU-hours."]}}